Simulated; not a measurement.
{"formula": "LaIr2Zn2B", "space_group": "P4/mmm", "property": "Mössbauer parameters", "of": {"nucleus": "193Ir"}, "method": {"name": "r²SCAN", "program": "dft", "known_error": "These runs use's own PAW data, which differ from the ground state's."}, "notes": ["Spin–orbit coupling is left out, which can move the gradients at and beside Ir. In our tests it moved some heavy elements' by next to nothing, and Bi's in Bi₂Se₃ by over half."], "structure": {"cell": {"a": 4.146, "c": 5.736}, "sites": [["La", "1a", 0, 0, 0], ["Ir", "2e", 0, 0.5, 0.5], ["Zn", "2h", 0.5, 0.5, 0.2209], ["B", "1b", 0, 0, 0.5]], "relaxed_in": "r²SCAN", "starting_structure": "a calculated one from the Alexandria database"}, "values": {"sites": {"Ir": {"isomer_shift_mm_per_s": -0.2, "quadrupole_splitting_mm_per_s": -3.01, "Vzz_1e21_V_per_m2": -18.6, "asymmetry": 0.54, "Vzz_axis": "at right angles to c (towards a neighbouring B)"}}}, "ground_state": {"method": "r²SCAN", "program": "dft", "energy_above_hull_meV_per_atom": 23, "magnetic_order": "none"}, "notes_on_the_results": {"notes": ["The parameters are for atoms at rest. Velocities are for the γ ray of 73 keV. The splitting has the sign of eQVzz, for the ground level's tabulated quadrupole moment Q of +751 mb (Stone, IAEA, INDC(NDS)-0833, 2021).", "By Löwdin's projections in the DFT code, Ir's d orbitals hold 8.08 electrons, and dxy + dx²−y² − (dxz + dyz)/2 − dz² is +0.43, with z along the axis of Vzz. These counts move charge from anions to cations, so they compare only between sites with like neighbours, and to about 0.03 electron. A positive imbalance makes Vzz more positive, but uneven p orbitals, which aren't counted, often outweigh it.", "The isomer shift is against Ir metal, from the density at the nucleus by a straight line that is fitted to the measured shifts of 7 sites. So few sites make the known error itself unsure, and five of them are complex ions, which we calculated in salts of our own choice."]}, "run_times": {"this_property": ["r²SCAN single point with electric field gradients (6 atoms, 3,920 k-points): 34 s on 4 vCPUs (Intel Xeon).", "r²SCAN single point with electric field gradients on a coarser k-mesh as a check (6 atoms, 1,936 k-points): 23 s on 4 vCPUs (Intel Xeon).", "r²SCAN single point (6 atoms, 864 k-points): 16 s on 4 vCPUs (AMD EPYC).", "Together these used 4.9 vCPU-minutes."]}}